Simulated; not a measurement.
{"formula": "Sr3Ca4Sn4", "space_group": "Immm", "property": "Bader charges", "method": {"name": "r²SCAN, with Bader's analysis of the density", "program": "our DFT code", "known_error": "In our tests on over 100 crystals, our DFT code's and VASP's mean charges of an element differed by 0.01 e in the median, and by about 0.3 e at most, in perchlorates, where our DFT code's match a calculation with all the electrons."}, "notes": ["Sites are numbered by element in the order of the structure's list, and are given only where an element's atoms differ by 0.05 e or more.", "A Bader charge is not an oxidation state: in a salt it's usually smaller, and in an alloy it also counts how the atoms share the space.", "Our own script averages the atoms' charges, and gives any maximum of the density on a bond between two like atoms of a non-metal or metalloid to those atoms.", "The values leave out spin–orbit coupling."], "caution": "The crystal's structure or ground state is in some doubt; see the notes after the results.", "structure": {"cell": {"a": 5.211, "b": 8.359, "c": 17.514}, "sites": [["Sr", "2a", 0, 0, 0], ["Sr", "4j", 0.5, 0, 0.3931], ["Ca", "8l", 0, 0.2907, 0.3261], ["Sn", "4h", 0, 0.1827, 0.5], ["Sn", "4i", 0, 0, 0.2103]], "relaxed_in": "r²SCAN", "starting_structure": "a calculated one from the Alexandria database"}, "values": {"mean_charges_e": {"Sr": 1.34, "Ca": 1.3, "Sn": -2.3}, "charges_of_unlike_sites_e": {"Sr1": 1.42, "Sr2": 1.29, "Sn1": -1.97, "Sn2": -2.63}, "mean_basin_volumes_Å3": {"Sr": 24.3, "Ca": 16.9, "Sn": 60.2}}, "ground_state": {"method": "r²SCAN", "program": "our DFT code", "energy_above_hull_meV_per_atom": 64, "magnetic_order": "none"}, "notes_on_the_results": {"notes": ["The remaining notes are on the crystal's structure and ground state.", "In r²SCAN, a gap as narrow as this crystal's is often half the real one, or less."]}, "run_times": {"this_property": ["Our DFT code, r²SCAN single point with Bader charges (11 atoms, 120 k-points): 35 s on 4 vCPUs (Intel Xeon)."]}}